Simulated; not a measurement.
{"formula": "Ca3Mg2Au2P4", "space_group": "P-3m1", "property": "optical response and colour of a metal", "method": {"name": "r²SCAN", "program": "dft", "known_error": "In our tests on 21 metals, its reflectance near 633 nm missed the measured one by 4 percentage points in the median, but by 19 to 28 in copper, TiN and AuAl₂, and in an earlier test by 38 in VN."}, "notes": ["The spectrum is that of independent particles, without local fields or spin–orbit coupling. The free electrons' damping isn't calculated, but taken as 0.1 eV. The transitions between bands are smeared by 0.1 eV, and their lifetimes, which would smooth peaks and dips, are left out.", "A reflectance is a flat surface's at normal incidence, and the colour is that of its mirror reflection in daylight. They and ε are means over polarisations. The film is free-standing and has that mean ε, and the sunlight is AM1.5G. The sphere is far smaller than the wavelength, and a value for a range is a mean over photon energy."], "caution": "Some of these results are doubtful; see the notes after them.", "values": {"unscreened_plasma_energy_of_free_electrons_eV": null, "polarisation_of_plasmon_and_onset": "none, as they are those of the mean ε", "lowest_plasmon_eV": null, "interband_onset_eV": null, "reflectance_percent": {"450 nm": 36, "550 nm": 39, "633 nm": 34, "650 nm": 33}, "permittivity_at_633_nm": {"ε1": 13, "ε2": 2.9}, "interband_ε2": {"0.5 eV": 6.7, "0.75 eV": 5.0, "1 eV": 3.7, "1.25 eV": 3.0, "1.5 eV": 2.7, "2 eV": 3.1, "3 eV": 10, "5 eV": 11}, "colour_CIELAB": {"L*": 69, "a*": -8, "b*": 2, "C*": 8}, "sunlight_absorbed_by_an_opaque_piece_percent": 67, "daylight_through_a_10_nm_film_percent": 40, "width_of_hyperbolic_range_eV": 0.0, "absorption_of_a_small_sphere_in_water_um2_per_um3": {"400 to 700 nm": 7.7, "700 to 1350 nm": 2.0}, "mean_interband_ε2_from_800_to_2500_nm": 4.0}, "structure": {"cell": {"a": 4.253, "c": 14.888}, "sites": [["Ca", "1a", 0, 0, 0], ["Ca", "2c", 0, 0, 0.266], ["Mg", "2d", "1/3", "2/3", 0.4369], ["Au", "2d", "1/3", "2/3", 0.8673], ["P", "2d", "1/3", "2/3", 0.1342], ["P", "2d", "1/3", "2/3", 0.6148]], "relaxed_in": "r²SCAN", "starting_structure": "a calculated one, made by putting other elements into a structure from the Materials Project or the Crystallography Open Database and relaxing it with the learned potential PET-OMat"}, "ground_state": {"method": "r²SCAN", "program": "dft", "energy_above_hull_meV_per_atom": 2, "magnetic_order": "none"}, "notes_on_the_results": {"notes": ["In this method it is a semimetal, whose few free carriers depend on how the Fermi level is smeared. Their plasma energy comes out about 0.6 eV (0.8 across c and 0.0 along c), which is too rough to count as a value, and the plasmon gets none either.", "Up to 8 eV, the mean ε₂ of the transitions between bands has local peaks of 14 at 2.5 eV and 11 at 5.1 eV. It is already over 1 at 0.3 eV, the lowest energy that is looked at, so no onset is given.", "The absorption of a small sphere of it in water has no strong, clear peak between 0.5 and 5 eV, but rises to 36 μm² per μm³ by 5 eV. The sphere's plasmon needs ε₁ near −3.5 and a small ε₂.", "From 5.12 eV to 5.79 eV, ε₁ is negative for one polarisation and positive for another, and that is the widest of several such stretches. But to count as hyperbolic it has to be larger in size than ε₂ in both, and no such range is 0.05 eV wide. Within that stretch it comes nearest at 5.56 eV, where ε is −1.7 + 8.6i across c and 1.7 + 8.8i along c.", "The remaining notes are on the crystal's structure and ground state.", "The ground state's bands, in r²SCAN, touch or overlap only slightly, and that functional can close a real gap."]}, "run_times": {"this_property": ["r²SCAN single point with independent-particle optics (11 atoms, 192 k-points, 136 bands, k·p interpolation between the k-points): 66 s on 4 vCPUs (AMD EPYC)."]}}